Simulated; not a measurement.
{"series": "The As–Hf system: Hall coefficients", "what_changes": "the structure, and the share of Hf where the formulas differ", "about": "These values are gathered from the members' own records, and the series may have further members that aren't given here. A pair of members is compared in the methods that have both. The methods disagree on it if two put it in opposite orders, each by more than any stated margin, and it's otherwise too close to tell if one is within that margin. Signs are counted likewise. A percentage is null where the mean size is within the margin. Agreement between methods doesn't show that they're right.", "quantities": [{"quantity": "the mean weak-field Hall coefficient at 295 K, for equal mean free paths, in 1e-10 m³/C", "methods_and_checks": ["Plane-wave PAW DFT, on perfect crystals at zero pressure, some of which may really be disordered, or stable only at another pressure or temperature. The main method is r²SCAN. Every method takes the main one's 0 K lattice. The transport is semiclassical, and the scattering isn't calculated: all states are assumed to have equal paths. The mean is a third of the Hall tensor's trace, and is negative for electrons. Our Hall coefficients missed their lab check, which was fixed beforehand for equal paths. In 15 nonmagnetic compounds at room temperature, two of them silicides and none an aluminide, the main method's differed from the measured ones by a median 59%, with one sign wrong, and 5 of 14 elements' signs were wrong too. For equal times the compounds' differed by 57%, with no sign wrong. With the phonons' own scattering they differed by 39%, with no sign wrong, in the 14 that gave a value. Most of the measurements are of films or were read off figures, and three doubtful ones were left out. Other studies of three of our worst misses, which we looked for only afterwards, differ from those used by up to tenfold and lie nearer to ours, so these figures may overstate our errors up to twofold."], "members": [{"member": "HfAs2 (Pnma)", "note": "For a field along at least one axis, the Hall coefficient's sign depends on the scattering. In r²SCAN its bands' parts of the mean Hall coefficient for equal paths nearly cancel, so unequal scattering could change even its sign. In r²SCAN its ρλ differs 2.6-fold between directions, so a polycrystal's Hall coefficient can lie far from this mean.", "r²SCAN": 0.689, "PBEsol": -10.6, "LAK": 2.18, "HSE06": 15.1, "r²SCAN with spin–orbit coupling": -3.69}, {"member": "HfAs (P6_3/mmc)", "r²SCAN": -10.8, "PBEsol": -11.6, "LAK": -11.5, "HSE06": -13.3, "r²SCAN with spin–orbit coupling": -15.5}, {"member": "Hf3As2 (Pnma)", "r²SCAN": -8.69, "PBEsol": -7.34, "LAK": -10.1, "HSE06": -11.2, "r²SCAN with spin–orbit coupling": -11.8}], "agreement": {"margin": 0.05, "all methods": {"on_each_member's_sign": {"agree": 2, "disagree": 1}, "on_each_pair's_order": {"agree": 2, "disagree": 1}}, "PBEsol against r²SCAN": {"on_each_member's_sign": {"agree": 2, "disagree": 1}, "on_each_pair's_order": {"agree": 2, "disagree": 1}, "mean_difference": -3.58, "mean_absolute_difference_as_percent_of_the_mean_size": 66.6, "mean_absolute_difference_in_changes_between_members_as_percent_of_their_mean_size": 110.0}, "LAK against r²SCAN": {"on_each_member's_sign": {"agree": 3, "disagree": 0}, "on_each_pair's_order": {"agree": 3, "disagree": 0}, "mean_difference": -0.206, "mean_absolute_difference_as_percent_of_the_mean_size": 17.8, "mean_absolute_difference_in_changes_between_members_as_percent_of_their_mean_size": 25.3}, "HSE06 against r²SCAN": {"on_each_member's_sign": {"agree": 3, "disagree": 0}, "on_each_pair's_order": {"agree": 3, "disagree": 0}, "mean_difference": 3.13, "mean_absolute_difference_as_percent_of_the_mean_size": 96.2, "mean_absolute_difference_in_changes_between_members_as_percent_of_their_mean_size": 147.3}, "r²SCAN with spin–orbit coupling against r²SCAN": {"on_each_member's_sign": {"agree": 2, "disagree": 1}, "on_each_pair's_order": {"agree": 3, "disagree": 0}, "mean_difference": -4.06, "mean_absolute_difference_as_percent_of_the_mean_size": 60.4, "mean_absolute_difference_in_changes_between_members_as_percent_of_their_mean_size": 13.8}}}, {"quantity": "the mean weak-field Hall coefficient at 295 K, for equal relaxation times, in 1e-10 m³/C", "methods_and_checks": ["Plane-wave PAW DFT, on perfect crystals at zero pressure, some of which may really be disordered, or stable only at another pressure or temperature. The main method is r²SCAN. Every method takes the main one's 0 K lattice. The transport is semiclassical, and the scattering isn't calculated: all states are assumed to have equal times. The mean is a third of the Hall tensor's trace, and is negative for electrons. Our Hall coefficients missed their lab check, which was fixed beforehand for equal paths. In 15 nonmagnetic compounds at room temperature, two of them silicides and none an aluminide, the main method's differed from the measured ones by a median 59%, with one sign wrong, and 5 of 14 elements' signs were wrong too. For equal times the compounds' differed by 57%, with no sign wrong. With the phonons' own scattering they differed by 39%, with no sign wrong, in the 14 that gave a value. Most of the measurements are of films or were read off figures, and three doubtful ones were left out. Other studies of three of our worst misses, which we looked for only afterwards, differ from those used by up to tenfold and lie nearer to ours, so these figures may overstate our errors up to twofold."], "members": [{"member": "HfAs2 (Pnma)", "note": "For a field along at least one axis, the Hall coefficient's sign depends on the scattering. In r²SCAN its bands' parts of the mean Hall coefficient for equal paths nearly cancel, so unequal scattering could change even its sign. In r²SCAN its ρλ differs 2.6-fold between directions, so a polycrystal's Hall coefficient can lie far from this mean.", "r²SCAN": 38.7, "PBEsol": 22.6, "LAK": 37.3, "HSE06": 46.5, "r²SCAN with spin–orbit coupling": 46.7}, {"member": "HfAs (P6_3/mmc)", "r²SCAN": -15.6, "PBEsol": -17.4, "LAK": -15.5, "HSE06": -17.8, "r²SCAN with spin–orbit coupling": -13.9}, {"member": "Hf3As2 (Pnma)", "r²SCAN": -12.9, "PBEsol": -10.9, "LAK": -13.6, "HSE06": -14.7, "r²SCAN with spin–orbit coupling": -19.4}], "agreement": {"margin": 0.05, "all methods": {"on_each_member's_sign": {"agree": 3, "disagree": 0}, "on_each_pair's_order": {"agree": 2, "disagree": 1}}, "PBEsol against r²SCAN": {"on_each_member's_sign": {"agree": 3, "disagree": 0}, "on_each_pair's_order": {"agree": 3, "disagree": 0}, "mean_difference": -5.3, "mean_absolute_difference_as_percent_of_the_mean_size": 29.6, "mean_absolute_difference_in_changes_between_members_as_percent_of_their_mean_size": 33.3}, "LAK against r²SCAN": {"on_each_member's_sign": {"agree": 3, "disagree": 0}, "on_each_pair's_order": {"agree": 3, "disagree": 0}, "mean_difference": -0.667, "mean_absolute_difference_as_percent_of_the_mean_size": 3.3, "mean_absolute_difference_in_changes_between_members_as_percent_of_their_mean_size": 2.8}, "HSE06 against r²SCAN": {"on_each_member's_sign": {"agree": 3, "disagree": 0}, "on_each_pair's_order": {"agree": 3, "disagree": 0}, "mean_difference": 1.27, "mean_absolute_difference_as_percent_of_the_mean_size": 17.6, "mean_absolute_difference_in_changes_between_members_as_percent_of_their_mean_size": 18.4}, "r²SCAN with spin–orbit coupling against r²SCAN": {"on_each_member's_sign": {"agree": 3, "disagree": 0}, "on_each_pair's_order": {"agree": 2, "disagree": 1}, "mean_difference": 1.07, "mean_absolute_difference_as_percent_of_the_mean_size": 24.1, "mean_absolute_difference_in_changes_between_members_as_percent_of_their_mean_size": 26.7}}}, {"quantity": "the transverse magnetoresistance at 295 K, in 10 T and for a path of 10 nm, in %", "methods_and_checks": ["Plane-wave PAW DFT, on perfect crystals at zero pressure, some of which may really be disordered, or stable only at another pressure or temperature. The main method is r²SCAN. Every method takes the main one's 0 K lattice. The transport is semiclassical, and the scattering isn't calculated: all states are assumed to have equal paths. It's a mean over three axes at right angles, and has no lab check."], "members": [{"member": "HfAs2 (Pnma)", "r²SCAN": 3.6, "PBEsol": 3.7, "LAK": 3.5, "HSE06": 3.2, "r²SCAN with spin–orbit coupling": 3.4}, {"member": "HfAs (P6_3/mmc)", "r²SCAN": 4.6, "PBEsol": 4.7, "LAK": 4.7, "HSE06": 4.9, "r²SCAN with spin–orbit coupling": 3.6}, {"member": "Hf3As2 (Pnma)", "r²SCAN": 2.8, "PBEsol": 2.9, "LAK": 2.7, "HSE06": 2.5, "r²SCAN with spin–orbit coupling": 2.7}], "agreement": {"margin": 0.01, "all methods": {"on_each_member's_sign": {"agree": 3, "disagree": 0}, "on_each_pair's_order": {"agree": 3, "disagree": 0}}, "PBEsol against r²SCAN": {"on_each_member's_sign": {"agree": 3, "disagree": 0}, "on_each_pair's_order": {"agree": 3, "disagree": 0}, "mean_difference": 0.1, "mean_absolute_difference_as_percent_of_the_mean_size": 2.7, "mean_absolute_difference_in_changes_between_members_as_percent_of_their_mean_size": 0.0}, "LAK against r²SCAN": {"on_each_member's_sign": {"agree": 3, "disagree": 0}, "on_each_pair's_order": {"agree": 3, "disagree": 0}, "mean_difference": -0.0333, "mean_absolute_difference_as_percent_of_the_mean_size": 2.7, "mean_absolute_difference_in_changes_between_members_as_percent_of_their_mean_size": 11.1}, "HSE06 against r²SCAN": {"on_each_member's_sign": {"agree": 3, "disagree": 0}, "on_each_pair's_order": {"agree": 3, "disagree": 0}, "mean_difference": -0.133, "mean_absolute_difference_as_percent_of_the_mean_size": 9.1, "mean_absolute_difference_in_changes_between_members_as_percent_of_their_mean_size": 38.9}, "r²SCAN with spin–orbit coupling against r²SCAN": {"on_each_member's_sign": {"agree": 3, "disagree": 0}, "on_each_pair's_order": {"agree": 3, "disagree": 0}, "mean_difference": -0.433, "mean_absolute_difference_as_percent_of_the_mean_size": 11.8, "mean_absolute_difference_in_changes_between_members_as_percent_of_their_mean_size": 50.0}}}]}